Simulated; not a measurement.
{"formula": "Ta4Fe4Si7", "space_group": "I4/mmm", "property": "magnetic ground state among collinear orders", "method": {"name": "r²SCAN", "program": "dft", "known_error": "On metals of V to Ni other than oxides and halides in our tests, it told rightly whether a magnet has a net moment or is an antiferromagnet in 82 of 96, made strong magnets' net moments 14% too large on average, and gave moments to 13 of 22 that have no magnetic order. Its competing phases and elements may have used one too. Put on one zero, their energies agreed within 0.13 meV per atom in nine of ten, but about one magnetic run in fifty ended in another state."}, "notes": ["The moments are spins alone, and a site's is that within a sphere whose radius is about 0.4 of its atom's shortest bond.", "A label such as Si2 counts that element's sites, in the structure's order.", "The values with spin–orbit coupling rest on a further run, with no atom moved and the spins started along c. All the others leave it out.", "r²SCAN can give a metal moments that are too large, or that the real one lacks, and can choose the wrong order."], "caution": "Some of these results are doubtful; see the notes after them.", "values": {"magnetic_order": "antiferromagnetic", "kind_of_order_is_decided_in_this_method": true, "net_moment_μB_per_formula_unit": 0.0, "site_moments_μB": {"Fe": [1.58, -1.58], "Si2": [0.03, -0.03]}, "with_spin_orbit": {"sizes_of_spin_moments_μB": {"Fe": 1.57}}, "without_it_on_the_same_k_points": {"sizes_of_spin_moments_μB": {"Fe": 1.58}}, "list_of_orders": [{"order": "the ground state's order (spins opposed in none of the Fe–Fe pairs at 2.43 Å, none at 3.61 Å and all at 3.78 Å)", "energy_meV_per_magnetic_atom": -24}, {"order": "spins opposed in none of the Fe–Fe pairs at 2.43 Å, all at 3.61 Å and all at 3.78 Å", "energy_meV_per_magnetic_atom": -16.8}, {"order": "spins opposed in none of the Fe–Fe pairs at 2.43 Å, half at 3.61 Å and half at 3.78 Å", "energy_meV_per_magnetic_atom": -10.1}, {"order": "spins opposed in none of the Fe–Fe pairs at 2.43 Å, all at 3.61 Å and half at 3.78 Å", "energy_meV_per_magnetic_atom": -10.1}, {"order": "parallel spins", "energy_meV_per_magnetic_atom": 0}, {"order": "spins opposed in all of the Fe–Fe pairs at 2.43 Å, all at 3.61 Å and all at 3.78 Å (0.8 μB on Fe)", "energy_meV_per_magnetic_atom": 172}]}, "structure": {"cell": {"a": 12.691, "c": 4.867}, "sites": [["Ta", "8h", 0.3665, 0.3665, 0], ["Ta", "8i", 0.1889, 0, 0], ["Fe", "16k", 0.1494, 0.6494, 0.25], ["Si", "4e", 0, 0, 0.2502], ["Si", "8h", 0.2074, 0.2074, 0], ["Si", "8i", 0.4067, 0, 0], ["Si", "8j", 0.2059, 0.5, 0]], "relaxed_in": "r²SCAN", "starting_structure": "a calculated one from the Materials Project"}, "ground_state": {"method": "r²SCAN", "program": "dft", "energy_above_hull_meV_per_atom": 0}, "notes_on_the_results": {"notes": ["By their coarse meshes of k-points, the list's energies can be several meV off.", "Spins are parallel out to 3.61 Å, and opposed in all of the Fe–Fe pairs at 3.79 Å and in none at 4.36 Å.", "This is the lowest state found from 35 collinear starts. The list's distances and energies, per Fe, are from rougher runs with fewer k-points, on the structure relaxed from parallel spins. With the two compared states relaxed and with the full k-points, this state lies 25 meV per Fe below parallel spins. The list leaves out further states, from −9.7 up."]}}